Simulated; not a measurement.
{"formula": "NbRu5", "space_group": "Cmmm", "property": "relaxed structure and formation energy", "method": {"name": "r²SCAN", "program": "dft", "known_error": "On alloys and other crystals with few anions or none in our tests, it missed measured formation enthalpies by 0.05 eV per atom and volumes by 1.5% on average. Its competing phases and elements may have used any of our builds. Put on one zero, their energies agreed within 0.13 meV per atom in nine of ten, but about one magnetic run in fifty ended in another state."}, "notes": ["A learned potential took the relaxation's first steps, and DFT finished it. No distortion of lower symmetry was looked for, except any that an order of spins or orbitals brings, so the crystal may be unstable against one.", "The hull is built from a list of measured and predicted phases of these elements, in the same method. Most of those were relaxed by a learned potential and then loosely by DFT, which in a few left the potential's cell as it was.", "In our tests the cohesive energies of 22 transition metals missed by 0.4 eV per atom on average, and a compound carries its elements' errors in proportion.", "The states at the Fermi level are averaged over about 0.1 eV.", "A label such as Ru1 counts that element's sites, in the structure's order.", "The formation energy is relative to bcc Nb and hcp Ru.", "Our list of phases has no other structure of this formula, so none was compared."], "values": {"formation_energy_eV_per_atom": -0.054, "energy_above_hull_meV_per_atom": 76, "cohesive_energy_eV_per_atom": 6.37, "band_gap_eV": 0.0, "states_at_fermi_level_per_eV_per_atom": 0.96, "unenhanced_sommerfeld_coefficient_mJ_per_K2_per_mol_of_atoms": 2.25, "density_g_per_cm3": 11.6, "volume_Å3_per_atom": 14.27, "magnetic_order": "none", "dimensions_of_bonding": 3, "is_polar": false, "nearest_neighbours_Å": {"Ru–Ru": 2.61, "Nb–Ru": 2.7}, "neighbours": {"Nb": "12 Ru (4 at 2.70, 4 at 2.79 and 4 at 2.81 Å) [cuboctahedron]", "Ru1": "4 Nb at 2.70 Å and 8 Ru (4 at 2.79 and 4 at 2.80 Å) [cuboctahedron]", "Ru2": "10 Ru (4 at 2.61, 4 at 2.70 and 2 at 2.80 Å) and 2 Nb at 2.81 Å [cuboctahedron]", "Ru3": "10 Ru at 2.61 to 2.79 Å and 2 Nb at 2.79 Å [cuboctahedron]"}, "shortest_distances_of_other_pairs_Å": {"Nb–Nb": 3.81}, "lowest_mixture_of_other_formulas": [{"formula": "Ru", "share_of_atoms": 0.556}, {"formula": "Nb3Ru5", "space_group": "Pbam", "share_of_atoms": 0.444, "formation_energy_eV_per_atom": -0.292, "structure_is_from": "our own calculations"}], "energy_above_that_mixture_meV_per_atom": 76}, "structure": {"cell": {"a": 3.827, "b": 11.75, "c": 3.808}, "sites": [["Nb", "2a", 0, 0, 0], ["Ru", "2c", 0.5, 0, 0.5], ["Ru", "4i", 0, 0.3252, 0], ["Ru", "4j", 0, 0.1731, 0.5]], "relaxed_in": "r²SCAN", "before_relaxation": {"source": "a calculated one from the Alexandria database", "space_group": "Cmmm", "cell": {"a": 3.854, "b": 11.851, "c": 3.845}, "sites": [["Nb", "2a", 0, 0, 0], ["Ru", "2c", 0.5, 0, 0.5], ["Ru", "4i", 0, 0.3261, 0], ["Ru", "4j", 0, 0.1724, 0.5]]}}, "notes_on_the_results": {"notes": ["No lower state came from starting with parallel or opposed spins."]}, "run_times": {"relaxation_and_ground_state": ["The learned potential PET-MAD, first guess at the structure, which DFT may not use (6 atoms): 16 s on 4 vCPUs (AMD EPYC).", "r²SCAN single point, 19 runs: from 4 s (6 atoms, 378 k-points, light settings) to 29 s (12 atoms, 200 k-points, spin-polarised, light settings) on 4 vCPUs, summing to 3.8 min.", "r²SCAN single point (6 atoms, 378 k-points, spin-polarised, light settings): 9 s on 16 vCPUs (AMD EPYC).", "r²SCAN single point (6 atoms, 378 k-points, spin-polarised, light settings): 3 s on one H100 GPU.", "r²SCAN relaxation (6 atoms, 480 k-points, 5 steps): 13 s on 16 vCPUs (AMD EPYC).", "r²SCAN relaxation (6 atoms, 972 k-points, 4 steps): 13 s on 4 vCPUs (Intel Xeon 6975P-C).", "r²SCAN single point with band energies (6 atoms, 540 k-points, bands at 375 k-points): 16 s on 4 vCPUs (Intel Xeon Platinum 8375C).", "Together these used 24 vCPU-minutes and 3 s of an H100."]}}